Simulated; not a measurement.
{"formula": "Cs3Pr2PmS6", "space_group": "C2/m", "property": "point defect", "of": {"defect": "Zr on Pm's site"}, "method": {"name": "HSE06 supercell at one k-point, with the atoms held where r²SCAN+rVV10 left them after a search in PBEsol, and corrected for its size", "program": "VASP 6.6.1, with our DFT code for the band gap and the permittivities, and pydefect 0.10.1 for the correction"}, "notes": ["Charges from +1 to −3 were calculated, in a supercell of 48 atoms whose images lie 11.9 Å apart. There, at one mean-value k-point, away from Γ, VASP relaxed 18 defect structures with PBEsol, and then, with r²SCAN+rVV10, the best at each charge that the defect held. A relaxation stops, often at its first step in the second functional, once it is predicted to gain under 4 meV more in the first or 8 meV in the second, and that gain is counted. One that runs out of steps may have up to 50 meV left. The size correction (after Kumagai and Oba) uses a static permittivity of 8.7 to 14.4 by axis.", "Only the nearest neighbours are listed, so longer bonds may be left out.", "The remaining notes are on the crystal's structure and ground state.", "Pr and Pm are calculated as trivalent, with their 4f electrons held in the core, so those moments and levels are left out. Their PAW files are pslibrary's, regenerated with an added f projector that was set by agreement with VASP.", "The gap in r²SCAN+rVV10 is usually too narrow, but the 4f levels that are left out, above all Pr's and Tb's, can really lie inside a wide gap, and make the real one narrower still."], "caution": "Some of these results are doubtful; see the notes after them.", "values": {"host_band_gap_eV": 3.0, "stable_charges": [1, 0], "further_charges_may_be_stable": true, "transition_levels": [{"charges": "+1/0", "above_valence_band_eV": null, "below_conduction_band_eV": null}]}, "structure": {"cell": {"a": 7.309, "b": 12.66, "c": 8.42, "beta": 106.81}, "sites": [["Cs", "2a", 0, 0, 0], ["Cs", "4g", 0, 0.3327, 0], ["Pr", "4h", 0, 0.1667, 0.5], ["Pm", "2d", 0, 0.5, 0.5], ["S", "4i", 0.2336, 0, 0.6893], ["S", "8j", 0.2278, 0.3352, 0.6891]], "relaxed_in": "r²SCAN+rVV10", "starting_structure": "a calculated one from the Alexandria database"}, "ground_state": {"method": "r²SCAN+rVV10", "program": "our DFT code", "energy_above_hull_meV_per_atom": 3, "magnetic_order_without_4f_moments": "none"}, "notes_on_the_results": {"notes": ["VASP then ran HSE06 on four of the defect's structures and on the perfect cell, with the atoms held. Those are the states that were stable in r²SCAN or might become so, with any other spin that lay lowest in PBEsol but that neither of the two could hold, and the hybrid hasn't tested any other charge. The valence-band top is the perfect cell's highest level, moved by r²SCAN's step from its k-point to the true top, and the gap of 3.0 eV is HSE06's by our DFT code. The 4f electrons of Pr and Pm are held in the core, so any band edge, level or trapping that they would bring is left out.", "As the Fermi level rises through the gap, the defect's charge goes from +1 to 0. (+1/0) isn't settled: at a charge of 0, the study in r²SCAN, with self-interaction taken out, traps its electron, and the hybrid binds it less than that study does, and by under 0.6 eV if at all, on a structure from that study. It isn't known whether the defect can turn negative.", "Counting from the valence-band top, the study from r²SCAN+rVV10's energies, in the same gap, has (+1/0) at 2.64 eV. That study's energy at a charge of 0 isn't plain r²SCAN's, whose self-interaction tends to spread a carrier. The trapped electron's energy is taken from its orbital, as calculated in the same structure without that carrier.", "At a charge of +1, it has 6 S at 2.63 Å, where Pm had 6 S at 2.85 Å.", "With self-interaction taken out, the study in r²SCAN traps an electron 0.36 eV from the conduction-band bottom, at a charge of 0. Methods can differ by half an eV or more on such a carrier, even on one structure.", "Where Zr has a partly filled d or f shell, its levels are less sure, since its structures and spins come from semilocal functionals, and a hybrid too can misplace such a shell. At a charge of −1 the extra electrons spread widely from each of the search's usual starting structures that settled in PBEsol, whose conduction band lies too low. So three distorted starting structures were relaxed again at a k-point where that band lies 0.32 eV higher. None gave a settled structure with those electrons localised in the gap. A DX centre isn't ruled out.", "These further numbers aren't settled. A state at a charge of 0 isn't counted, since a carrier is bound less than in r²SCAN with its self-interaction taken out. If it is counted, then by HSE06's own states, at +1, 0 and −1, (+1/0) lies 0.15 eV below the conduction-band bottom.", "No starting structure put a second electron into the first one's distortion, so a state with two may lie lower than any here, which would deepen its level or add one.", "HSE06 often makes so wide a gap too narrow, by a few tenths of an eV or, in the widest, by over 2 eV, so levels may lie further from one edge or both than is given, and one just inside the true gap may be missed."], "on_the_method": {"known_error": "Twenty donors' levels were 0.13 eV from measured ones on average, but the eight deeper than 0.1 eV were 0.3 off and the worst 1.2."}}, "run_times": {"this_property": ["Our DFT code, r²SCAN single point, 2 runs (12 atoms): 15 s (30 k-points) and 28 s (100 k-points) on 4 vCPUs (Intel Xeon).", "Our DFT code, r²SCAN single point with band energies, 2 runs (12 atoms, 30 k-points): 12 s (bands at 77 k-points) and 14 s (bands at 51 k-points) on 16 vCPUs (Intel Xeon).", "Our DFT code, r²SCAN single point with band energies, 2 runs (12 atoms): 18 s (48 k-points, bands at 4 k-points) and 29 s (30 k-points, bands at 36 k-points) on 4 vCPUs (Intel Xeon).", "Our DFT code, HSE06 single point with band energies (12 atoms, 30 k-points, bands at 5 k-points): 2.4 min on 16 vCPUs (AMD EPYC).", "Our DFT code, r²SCAN DFPT Γ-point phonons, permittivity and Born charges with their ground state (12 atoms, 45 k-points, 288-point k-mesh for the field's response in a reduced basis, 336-point k-mesh for the sum of the electric susceptibility): 4.1 min on 16 vCPUs (AMD EPYC).", "pydefect, finite-size charge corrections, 28 runs: 1 to 3 s each on 4 vCPUs (AMD EPYC), summing to 48 s.", "Its runs, timed or not, include those on the perfect crystal, and the semilocal search for the defect's structures."]}}